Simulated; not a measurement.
{"formula": "EuB6", "space_group": "Pm-3m", "property": "the band gap in LAK, TASK, mTASK or HLE17, semilocal stand-ins for a hybrid", "method": {"name": "a meta-GGA made for gaps, starting from the crystal as relaxed in r²SCAN", "program": "VASP 6.6.1", "settings": {"functional": "TASK"}, "run_in": "TASK", "in_general": "Each meta-GGA is self-consistent on the ground state's structure and magnetic order, without spin–orbit coupling. In our tests against measured gaps, mean errors for s–p semiconductors and wide-gap insulators were: TASK +0.1 and −0.5 eV, mTASK +0.4 and +0.5, LAK −0.2 and −2.4, HLE17 −0.3 and −1.7, and r²SCAN −0.6 and −2.5. All were low for oxides with empty d shells, and TASK averaged −0.7 in oxides and fluorides. VASP gives the levels, and our own scripts find the band edges. Any check in GPAW calls Libxc through a wrapper of our own for LAK and HLE17, and makes some of its PAW files afresh.", "caveats": ["In an insulator, potentials of this kind put the f levels of Eu too near the Fermi level. So a real gap that involves them usually comes out too small, and is often missing where the shell holds electrons."]}, "notes": ["In an insulator, potentials of this kind put the f levels of Eu too near the Fermi level. So a real gap that involves them usually comes out too small, and is often missing where the shell holds electrons."], "structure": {"cell": {"a": 4.153}, "sites": [["Eu", "1a", 0, 0, 0], ["B", "6f", 0.2016, 0.5, 0.5]], "relaxed_in": "r²SCAN", "starting_structure": "a measured one from the Crystallography Open Database"}, "values": {"band_gap_in_TASK_in_eV": 0, "excess_of_the_least_direct_gap_over_the_band_gap_in_TASK_in_eV": null}, "notes_on_the_results": {"notes": ["Band gap in TASK, by VASP, on the structure and in the magnetic order that r²SCAN gave: none, so it is a metal. It keeps the ground state's symmetry and order of moments, so a gapped state with the orbitals or the charges ordered otherwise would be missed.", "Band gap in r²SCAN itself, by our DFT code in the ground state: none, so it is a metal.", "Moments within atomic spheres in TASK: Eu 6.78 μB (r²SCAN has 6.73)."]}, "run_times": {"this_calculation": ["VASP, TASK ground state and band-edge search, including its r²SCAN start (7 atoms, 500 k-points, spin-polarised): 2.4 min on 16 vCPUs (AMD EPYC)."]}}